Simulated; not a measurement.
{"formula": "Ba2AlNbS6", "space_group": "R-3m", "property": "lattice thermal conductivity", "of": {"temperature_K": 300}, "method": {"name": "harmonic phonons by finite displacements in r²SCAN", "program": "Our DFT code for the forces and phonopy 4.13 for the interpolation, with our own scripts for the force constants and sums", "known_error": "In our tests of r²SCAN, 11 of 136 crystals with a measured structure had an imaginary mode, and in 7 crystals whose lowest mode was at 20i to 73i cm⁻¹, VASP's lay within 9 cm⁻¹ of it."}, "caution": "Some of these results are doubtful; see the notes after them.", "structure": {"cell": {"a": 6.845, "c": 34.126}, "sites": [["Ba", "6c", 0, 0, 0.1239], ["Ba", "6c", 0, 0, 0.2922], ["Al", "3a", 0, 0, 0], ["Al", "3b", 0, 0, 0.5], ["Nb", "6c", 0, 0, 0.414], ["S", "18h", 0.1638, 0.8362, 0.0405], ["S", "18h", 0.1635, 0.8365, 0.4583]], "relaxed_in": "r²SCAN", "starting_structure": "a calculated one from the Alexandria database"}, "values": {"conductivity_W_per_m_K": null}, "ground_state": {"method": "r²SCAN", "program": "our DFT code", "energy_above_hull_meV_per_atom": 87, "magnetic_order": "none"}, "notes_on_the_results": {"notes": ["No conductivity was calculated, since the Boltzmann equation needs every phonon to be real.", "There are imaginary modes at 4 of the 4 wavevectors that were calculated. The lowest calculated mode is 62i cm⁻¹ at Γ. It has 100% of its kinetic energy on S, and moves the atoms mostly perpendicular to c. S moves furthest. So the crystal would distort at 0 K, unless zero-point motion prevents it. Heat can make such a structure stable, which harmonic phonons can't show.", "The remaining notes are on the crystal's structure and ground state.", "In r²SCAN, a gap as narrow as this crystal's is often half the real one, or less."]}, "run_times": {"this_property": ["Our DFT code, r²SCAN single point, 67 runs: from 7 s (20 atoms, 200 k-points) to 4.0 min (40 atoms, 100 k-points) on 16 vCPUs, summing to 1.9 h.", "Our DFT code, r²SCAN DFPT permittivity and Born charges with their ground state (20 atoms, 108 k-points, further k-points of its own for the field's response): 94 s on 16 vCPUs (Intel Xeon).", "phonopy, phonon spectrum and thermal properties from given force constants (20 atoms): 4 s on 4 vCPUs (AMD EPYC).", "phonopy, phonon density of states from given force constants (20 atoms): 2 s on 4 vCPUs (AMD EPYC).", "Together these used 31 vCPU-hours."]}}